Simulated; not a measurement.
{"formula": "Na2Si2O5", "space_group": "Pbcn", "property": "lattice thermal conductivity", "of": {"temperature_K": 300}, "method": {"name": "the phonons' Boltzmann equation with three-phonon, four-phonon and isotope scattering, and wave-like tunnelling between branches, on forces from r²SCAN", "program": "The DFT code, and phono3py 4.13, with our own scripts for the force constants, the four-phonon rates and the isotopes' scattering", "known_error": "In our test of r²SCAN near 300 K on 44 crystals that are bonded in three dimensions, it lay typically 13% above single crystals' measured values and 50% above polycrystals', and one in ten was off by a factor of 2. Our first tests had four-phonon rates from the quartic constants alone. With this record's method, on r²SCAN's or r²SCAN+rVV10's forces from the DFT code, 68 crystals' conductivities near 300 K lay a median of 12% above their measured values, and missed them by a factor of 1.3 on average. Most of those have no molecular ion."}, "notes": ["The crystal is taken as perfectly ordered, and any mixing of its elements on one kind of site, as in a solid solution, would usually lower the conductivity, and greatly if their masses differ widely.", "The conductivity is a mean over directions, for the perfect lattice as it is at 0 K, whether or not that survives to this temperature.", "The force constants were fitted to the forces in 40 randomly displaced supercells, with Born charges found by perturbation theory with r²SCAN.", "The strongest bonds set the cubic forces' share, which says little of a loosely held atom.", "The carriers' medians are weighted by the heat that each mode carries, and that of the free path needn't be the product of the other two. These medians follow whichever modes still carry the heat, so more scattering can raise them.", "Branches are counted from the lowest at each wavevector.", "The phonons' mesh has 147 wavevectors, and a listed mode's share of the heat is that of all its equivalent wavevectors together. The modes nearest Γ also stand for the longer waves that the mesh misses, so their shares, and those of the lowest frequencies, depend on the mesh.", "Tunnelling between branches is in the conductivity, and is left out of the shares of the heat and of the medians.", "An element's sites are numbered in the order in which the structure lists them.", "Wavevectors q are in the reciprocal axes of the conventional cell.", "The remaining notes are on the crystal's structure and ground state.", "The gap in r²SCAN is typically 20 to 30% too narrow, by our tests."], "values": {"conductivity_W_per_m_K": 3.6, "conductivity_by_axis_W_per_m_K": {"a": 3.7, "b": 3.9, "c": 3.1}, "isotopically_pure_conductivity_W_per_m_K": 3.6, "conductivity_in_100_nm_grains_W_per_m_K": 2.9, "conductivity_by_axis_within_one_100_nm_grain_W_per_m_K": {"a": 3.0, "b": 3.4, "c": 2.3}, "frequency_below_which_heat_is_carried_in_100_nm_grains_cm-1": {"50%": 89, "90%": 475}, "percent_of_heat_by_the_lowest_three_branches_in_100_nm_grains": 28, "lattice_thermal_diffusivity_mm2_per_s": 1.7, "isochoric_heat_capacity_MJ_per_m3_K": 2.11, "heat_carriers": {"median_free_path_nm": 10, "median_speed_km_per_s": 2.9, "median_lifetime_ps": 3.2, "percent_of_heat_capacity_that_carries_half_the_heat": 1.5}, "frequency_below_which_heat_is_carried_cm-1": {"50%": 72, "90%": 446}, "percent_of_heat_by_frequency_cm-1": {"0 to 100": 66, "100 to 200": 17, "200 to 300": 4, "300 to 400": 2, "400 to 500": 5, "500 to 600": 2, "over 600": 5}, "percent_of_heat_by_branch": {"1": 18, "2": 13, "3": 8, "4": 8, "5": 5, "6": 3, "7 to 108": 46}, "modes_that_carry_the_most_heat": [{"branch": 2, "at": "q = (0, 0, 1/3)", "equivalent_wavevectors": 2, "frequency_cm-1": 25, "speed_km_per_s": 3.5, "lifetime_ps": 83, "percent_of_heat": 6.6}, {"branch": 1, "at": "q = (1/7, 0, 0)", "equivalent_wavevectors": 2, "frequency_cm-1": 25, "speed_km_per_s": 3.3, "lifetime_ps": 58, "percent_of_heat": 4.0}, {"branch": 1, "at": "q = (0, 1/7, 0)", "equivalent_wavevectors": 2, "frequency_cm-1": 34, "speed_km_per_s": 3.4, "lifetime_ps": 32, "percent_of_heat": 3.3}, {"branch": 1, "at": "q = (0, 0, 1/3)", "equivalent_wavevectors": 2, "frequency_cm-1": 21, "speed_km_per_s": 2.8, "lifetime_ps": 59, "percent_of_heat": 3.0}, {"branch": 3, "at": "q = (1/7, 0, 0)", "equivalent_wavevectors": 2, "frequency_cm-1": 35, "speed_km_per_s": 4.7, "lifetime_ps": 21, "percent_of_heat": 2.9}, {"branch": 7, "at": "q = (0, 1/7, 1/3)", "equivalent_wavevectors": 4, "frequency_cm-1": 76, "speed_km_per_s": 5.5, "lifetime_ps": 6.0, "percent_of_heat": 2.5}, {"branch": 4, "at": "q = (1/7, 0, 0)", "equivalent_wavevectors": 2, "frequency_cm-1": 51, "speed_km_per_s": 6.7, "lifetime_ps": 8.4, "percent_of_heat": 2.3}, {"branch": 7, "at": "q = (1/7, 1/7, 0)", "equivalent_wavevectors": 4, "frequency_cm-1": 86, "speed_km_per_s": 6.3, "lifetime_ps": 3.8, "percent_of_heat": 2.1}], "heat_capacity_weighted_anharmonic_linewidth_percent_of_frequency": 2.9, "cubic_forces_at_classical_thermal_displacements_percent_of_harmonic": 14, "four_phonon_percent_of_heat_carrying_phonons_scattering": 10, "tunnelling_percent_of_conductivity": 16}, "structure": {"cell": {"a": 6.4, "b": 4.878, "c": 15.451}, "sites": [["Na", "8d", 0.0984, 0.2371, 0.0595], ["Si", "8d", 0.1045, 0.2986, 0.8434], ["O", "4c", 0, 0.7608, 0.25], ["O", "8d", 0.0479, 0.2395, 0.5778], ["O", "8d", 0.1767, 0.3774, 0.3481]], "relaxed_in": "r²SCAN", "starting_structure": "a calculated one from the Materials Project"}, "ground_state": {"method": "r²SCAN", "program": "dft", "energy_above_hull_meV_per_atom": 0, "magnetic_order": "none"}, "notes_on_the_results": {"notes": ["The isotopes' scattering is by Tamura's formula, with each atom's density of modes from our own sum over 9,259 wavevectors, in place of phono3py's widths.", "The four-phonon rates are our own sum of the golden rule. Beside the quartic constants, their amplitude has the cubic ones in second order, which cancel much of the quartic term where stiff bonds swing.", "Resonances, which the three-phonon rates already count, are subtracted from the four-phonon ones, and a rate that then falls below zero is set to zero.", "The mean conductivity may not be converged, since in the relaxation-time approximation it changes by 11% between a coarser mesh of phonons and this one.", "The conductivity along c may not be converged, since the mesh of phonons has no more wavevectors along c than the coarser one that checks it.", "The values along a and b are rough, since in the relaxation-time approximation they change by up to 22% between a coarser mesh of phonons and this one.", "The conductivity would be 10% higher without four-phonon scattering, and 1% lower in the relaxation-time approximation.", "Our own correction for the longest sound waves, which phono3py's mesh samples poorly, gives 13% of the conductivity.", "The grains' walls are taken to scatter every phonon. The conductivity in grains includes 0.59 W/(m K) of tunnelling, which was calculated again with the walls' scattering added to the modes' widths. The values by axis within one grain include tunnelling.", "Tunnelling isn't calculated again for the mean values without four-phonon scattering and with one isotope of each element, but is held at 0.59 W/(m K).", "By the fitted force constants, the lowest optical mode at Γ is 32 cm⁻¹, with 58% of its kinetic energy on O (28% on O2 and 27% on O1), 30% on Na and 12% on Si; and the lowest mode of the waves that double the cell, at q = (1/2, 0, 0), is 30 cm⁻¹, with 63% of its kinetic energy on O (28% on O1 and 24% on O2) and 28% on Na. Under 40 cm⁻¹ the fit can be off by tens of cm⁻¹, and can hide a weak instability. A mode can be low because its atoms are heavy, so these shares needn't show which atom is held most loosely.", "A separate calculation of its harmonic spectrum, by frozen waves, found no imaginary mode at its own wavevectors."]}, "run_times": {"this_property": ["Drawing of randomly displaced supercells: 2 s on 4 vCPUs (AMD EPYC).", "r²SCAN single point, 44 runs: from 6 s (108 atoms, 2 k-points) to 61 s (180 atoms, 4 k-points) on 16 vCPUs, summing to 14 min.", "r²SCAN DFPT permittivity and Born charges with their ground state (36 atoms, 24 k-points, further k-points of its own for the field's response): 22 s on 16 vCPUs (Intel Xeon).", "phono3py and our own script, phonon Boltzmann transport with three-phonon scattering and randomly sampled four-phonon processes, after a fit of force constants to given forces (36 atoms, 147 three-phonon q-points): 22 min on 16 vCPUs (AMD EPYC).", "Together these used 9.6 vCPU-hours."]}}